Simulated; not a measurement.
{"formula": "MoSeS", "space_group": "P-6m2", "property": "point defect", "of": {"defect": "Nb on Mo's site", "site": ["Mo", "1a", 0, 0, 0]}, "method": {"name": "HSE06 supercell at one k-point, with the atoms held where r²SCAN+rVV10 left them after a search in PBEsol, and corrected for its size", "program": "VASP 6.6.1, with our DFT code for the band gap and the permittivities, and pydefect 0.10.1 for the correction", "known_error": "Only two deep acceptors' levels were checked, which were 0.06 and 0.13 eV deeper than measured."}, "notes": ["Where Nb has a partly filled d or f shell, its levels are less sure, since its structures and spins come from semilocal functionals, and a hybrid too can misplace such a shell.", "Each charge's spin was chosen at a k-point that splits degenerate levels, and in PBEsol unless another came close there, so a higher one may be the true one. Only the nearest neighbours are listed, so longer bonds may be left out."], "caution": "Some of these results are doubtful; see the notes after them.", "structure": {"cell": {"a": 3.237, "c": 12.766}, "sites": [["Mo", "1a", 0, 0, 0], ["Mo", "1d", "1/3", "2/3", 0.5], ["Se", "2g", 0, 0, 0.3683], ["S", "2h", "1/3", "2/3", 0.1204]], "relaxed_in": "r²SCAN+rVV10", "starting_structure": "a calculated one from the Alexandria database"}, "values": {"host_band_gap_eV": 0.99, "stable_charges": [0, -1], "transition_levels": [{"charges": "0/-1", "above_valence_band_eV": null, "below_conduction_band_eV": null}]}, "ground_state": {"method": "r²SCAN+rVV10", "program": "our DFT code", "energy_above_hull_meV_per_atom": 13, "magnetic_order": "none"}, "notes_on_the_results": {"notes": ["Charges from +1 to −1 were calculated, in a supercell of 54 atoms whose images lie 9.7 Å apart. There, at one mean-value k-point, away from Γ, VASP relaxed ten defect structures with PBEsol, and then, with r²SCAN+rVV10, the best at each charge that the defect held. A relaxation stops, often at its first step in the second functional, once it is predicted to gain under 4 meV more in the first or 8 meV in the second, and that gain is counted. One that runs out of steps may have up to 50 meV left. The size correction (after Kumagai and Oba) uses a static permittivity of 6.4 to 15.8 by axis. Of two sites it is on the one that is lowest at a charge of +1, by 0.71 eV in PBEsol. Its other charges were started only there, and on another site its levels may differ.", "VASP then ran HSE06 on three of the defect's structures and on the perfect cell, with the atoms held. Those are the states that were stable in r²SCAN or might become so, with any other spin that lay lowest in PBEsol but that neither of the two could hold, and the hybrid hasn't tested any other charge. The valence-band top is the perfect cell's highest level, moved by r²SCAN's step from its k-point to the true top, and the gap of 1.0 eV is HSE06's by our DFT code.", "A carrier is widely spread in the hybrid. In so small a cell its exchange with itself and the size correction then make its level too deep, so that isn't settled. In our tests such acceptors came out 0.15 to 0.35 eV deeper than measured.", "As the Fermi level rises through the gap, the defect's charge goes from 0 to −1. (0/−1) isn't settled, and came out 0.21 eV above the valence-band top and 0.78 eV below the conduction-band bottom. No positive state was found to be stable in the gap (though the crossing (+1/0) lies only 0.05 eV inside the valence band).", "Counting from the valence-band top, the study from r²SCAN+rVV10's energies, in the same gap, has (0/−1) shallow, about 0.081 eV from the valence-band top by a hydrogen-like model.", "At a charge of 0, with one unpaired electron and 65% of the atoms' spin on six Mo and one Nb, it has 6 S at 2.47 Å, where Mo had 6 S at 2.42 Å. At a charge of −1, it has 6 S at 2.47 Å, where Mo had 6 S at 2.42 Å.", "At a charge of 0 a carrier has a wide orbital, which in so small a cell gains up to 0.13 eV too much by exchange with itself, so it may be bound that much less.", "The remaining notes are on the crystal's structure and ground state.", "At its size, the gap in r²SCAN+rVV10 is typically 20 to 40% too narrow, by our tests, and can be under half the real one."]}, "run_times": {"this_property": ["Our DFT code, r²SCAN single point, 2 runs (6 atoms): 5 s (98 k-points) and 7 s (432 k-points) on 4 vCPUs (AMD EPYC).", "Our DFT code, r²SCAN single point with band energies, 3 runs (6 atoms): from 6 s (300 k-points, bands at 13 k-points) to 13 s (300 k-points, bands at 124 k-points) on 4 vCPUs (AMD EPYC), summing to 30 s.", "Our DFT code, HSE06 single point with band energies (6 atoms, 243 k-points, bands at 2 k-points): 40 s on 16 vCPUs (AMD EPYC).", "Our DFT code, HSE06 single point (6 atoms, 243 k-points): 28 s on 16 vCPUs (AMD EPYC).", "Our DFT code, r²SCAN DFPT Γ-point phonons, permittivity and Born charges with their ground state (6 atoms, 300 k-points, further k-points of its own for the field's response): 24 s on 16 vCPUs (AMD EPYC).", "pydefect, finite-size charge corrections, 12 runs: 2 to 3 s each on 4 vCPUs (AMD EPYC), summing to 28 s.", "Its runs, timed or not, include those on the perfect crystal, and the semilocal search for the defect's structures."]}}